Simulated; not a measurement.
{"formula": "Sc3Pd2In", "space_group": "P4/mmm", "property": "optical response and colour of a metal", "method": {"name": "r²SCAN", "program": "dft", "known_error": "In our tests on 21 metals, its reflectance near 633 nm missed the measured one by 4 percentage points in the median, but by 19 to 28 in copper, TiN and AuAl₂, and in an earlier test by 38 in VN."}, "notes": ["The spectrum is that of independent particles, without local fields or spin–orbit coupling. The free electrons' damping isn't calculated, but taken as 0.1 eV. The transitions between bands are smeared by 0.1 eV, and their lifetimes, which would smooth peaks and dips, are left out.", "A reflectance is a flat surface's at normal incidence, and the colour is that of its mirror reflection in daylight. They and ε are means over polarisations. The film is free-standing and has that mean ε, and the sunlight is AM1.5G. The sphere is far smaller than the wavelength, and a value for a range is a mean over photon energy. The dip is the lowest clear local minimum from 390 to 750 nm, and its place is only rough.", "The lowest plasmon is taken as the first energy at which ε₁ rises through zero with an ε₂ under 2, or under 5 if that zero is sharp. The strongest peak of energy loss can lie far higher. Over 8 eV ε₁ often grazes zero, so the plasmon can be many eV wide, and another zero could have counted. Its energy hasn't been tested against measurement."], "values": {"unscreened_plasma_energy_of_free_electrons_eV": 5.14, "least_unscreened_plasma_energy_over_polarisations_eV": 4.64, "polarisation_of_plasmon_and_onset": "across c", "lowest_plasmon_eV": 11.78, "interband_onset_eV": null, "reflectance_percent": {"450 nm": 31, "550 nm": 46, "633 nm": 52, "650 nm": 52}, "permittivity_at_633_nm": {"ε1": -3.1, "ε2": 13}, "dip_in_reflectance": {"wavelength_nm": 440, "reflectance_percent": 31}, "interband_ε2": {"0.5 eV": 30, "0.75 eV": 30, "1 eV": 17, "1.25 eV": 15, "1.5 eV": 13, "2 eV": 12, "3 eV": 7.6, "5 eV": 13}, "plasmonic_quality_−ε1/ε2_at_633_nm": 0.25, "colour_CIELAB": {"L*": 74, "a*": 0, "b*": 17, "C*": 17}, "sunlight_absorbed_by_an_opaque_piece_percent": 45, "daylight_through_a_10_nm_film_percent": 41, "width_of_hyperbolic_range_eV": 0.0, "absorption_of_a_small_sphere_in_water_um2_per_um3": {"400 to 700 nm": 23, "700 to 1350 nm": 8.3}, "mean_interband_ε2_from_800_to_2500_nm": 21}, "structure": {"cell": {"a": 3.316, "c": 10.605}, "sites": [["Sc", "1a", 0, 0, 0], ["Sc", "2g", 0, 0, 0.3069], ["Pd", "2h", 0.5, 0.5, 0.1582], ["In", "1d", 0.5, 0.5, 0.5]], "relaxed_in": "r²SCAN", "starting_structure": "a calculated one from the Alexandria database"}, "ground_state": {"method": "r²SCAN", "program": "dft", "energy_above_hull_meV_per_atom": 20, "magnetic_order": "none"}, "notes_on_the_results": {"notes": ["The free electrons' plasma energy is 5.14 eV (5.4 across c and 4.6 along c). The plasmon is given for light polarised across c, where the crystal conducts best. That polarisation's ε₁ first rises through zero at 2.51 eV, but with an ε₂ of 7.3 that is too damped to count as a plasmon. The lowest zero that is sharp, or has little loss, is the plasmon at 11.78 eV.", "Up to 8 eV, the mean ε₂ of the transitions between bands has a local peak of 18 at 4.6 eV. For light polarised across c, the ε₂ of the transitions between bands is already over 1 at 0.3 eV, the lowest energy that is looked at, so no onset is given. A clear window, in which it stays under 1 just above the plasmon, is looked for only where the plasmon lies under 5 eV.", "Between 0.5 and 5 eV, a small sphere of it in water absorbs with its most prominent peak at 2.48 eV, where its cross-section for each volume is 30 μm² per μm³ and ε is −0.18 + 7.1i. By 5 eV that cross-section has risen further, to 41. The sphere's plasmon needs ε₁ near −3.5 and a small ε₂.", "From 4.60 eV to 4.78 eV, ε₁ is negative for one polarisation and positive for another. But to count as hyperbolic it has to be larger in size than ε₂ in both, and no such range is 0.05 eV wide. Within that stretch it comes nearest at 4.66 eV, where ε is −2.4 + 18i across c and 2.1 + 16i along c."]}, "run_times": {"this_property": ["r²SCAN single point with independent-particle optics (6 atoms, 486 k-points, 104 bands, k·p interpolation between the k-points): 59 s on 4 vCPUs (AMD EPYC)."]}}